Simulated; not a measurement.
{"formula": "Ca3Si2O6(OH)2·2H2O", "space_group": "Cc", "property": "effective masses", "method": {"name": "r²SCAN without spin–orbit coupling or phonons, as the bare bands' conductivity masses, averaged over each edge's carriers at 300 K", "program": "The DFT code and BoltzTraP2 26.3.1", "known_error": "We have no test on bands as narrow as its holes', whose masses depend strongly on the functional, and whose real carriers often hop as small polarons, while in our tests the electrons' masses of 12 semiconductors were 8% off HSE06's."}, "notes": ["A carrier's mass is the harmonic mean over directions.", "The distance to the next band is the least at one k-point, among the states within 0.1 eV of the edge.", "Coordinates of k are in the reciprocal axes of the conventional cell.", "The remaining notes are on the crystal's structure and ground state.", "The gap in r²SCAN is typically 20 to 30% too narrow, by our tests."], "structure": {"cell": {"a": 16.213, "b": 5.627, "c": 11.609, "beta": 126.35}, "sites": [["Ca", "4a", 0, 0.2001, 0], ["Ca", "4a", 0.1189, 0.2193, 0.8214], ["Ca", "4a", 0.1836, 0.2877, 0.5786], ["H", "4a", 0.298, 0.3005, 0.1578], ["H", "4a", 0.3267, 0.367, 0.0539], ["H", "4a", 0.3234, 0.155, 0.5223], ["H", "4a", 0.3497, 0.0225, 0.7887], ["H", "4a", 0.4062, 0.2624, 0.9519], ["H", "4a", 0.4376, 0.1127, 0.0851], ["Si", "4a", 0.2223, 0.2315, 0.2889], ["Si", "4a", 0.4739, 0.1971, 0.7893], ["O", "4a", 0.0346, 0.0599, 0.3691], ["O", "4a", 0.044, 0.477, 0.8939], ["O", "4a", 0.15, 0.0153, 0.1835], ["O", "4a", 0.1625, 0.4804, 0.2271], ["O", "4a", 0.246, 0.1554, 0.4455], ["O", "4a", 0.2678, 0.3592, 0.0575], ["O", "4a", 0.3309, 0.2317, 0.3107], ["O", "4a", 0.3644, 0.1944, 0.7764], ["O", "4a", 0.4367, 0.718, 0.5543], ["O", "4a", 0.4415, 0.1584, 0.6293]], "relaxed_in": "r²SCAN", "starting_structure": "a measured one from the Crystallography Open Database"}, "values": {"electron_mass_mₑ": 0.48, "electron_masses_by_direction_mₑ": {"at 10° from the normal to the ab plane": 0.47, "across that direction": 0.49}, "electron_density_of_states_mass_mₑ": 0.48, "effective_density_of_conduction_states_at_300_K_per_cm3": 8.3e+18, "conduction_bottom_at": "Γ", "distance_to_the_next_conduction_band_eV": 1.21, "hole_mass_mₑ": 4.5, "hole_masses_by_direction_mₑ": {"along b": 2.1, "at 13° from the normal to the ab plane": 6.2, "at 13° from a": 42}, "hole_density_of_states_mass_mₑ": 6.3, "effective_density_of_valence_states_at_300_K_per_cm3": 3.9e+20, "valence_top_at": "zone-boundary point k = (1, 0, 0)", "distance_to_the_next_valence_band_eV": 0.0}, "ground_state": {"method": "r²SCAN", "program": "dft", "energy_above_hull_meV_per_atom": 0, "magnetic_order": "none"}, "run_times": {"this_property": ["r²SCAN single point with band energies, 5 runs (42 atoms, 24 k-points): from 28 s (bands at 43 k-points) to 84 s (bands at 187 k-points) on 16 vCPUs (AMD EPYC), summing to 5.3 min.", "BoltzTraP2, band interpolation and Boltzmann transport (42 atoms, 7 bands, 346 irreducible k-points): 4 s on 4 vCPUs (Intel Xeon).", "Together these used 85 vCPU-minutes."]}}